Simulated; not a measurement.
{"formula": "Ba2Ag5GaAl4", "space_group": "Amm2", "property": "Bader charges", "method": {"name": "r²SCAN, with Bader's analysis of the density", "program": "our DFT code", "known_error": "In our tests on over 100 crystals, our DFT code's and VASP's mean charges of an element differed by 0.01 e in the median, and by about 0.3 e at most, in perchlorates, where our DFT code's match a calculation with all the electrons."}, "notes": ["Sites are numbered by element in the order of the structure's list, and are given only where an element's atoms differ by 0.05 e or more.", "A Bader charge is not an oxidation state: in a salt it's usually smaller, and in an alloy it also counts how the atoms share the space.", "Our own script averages the atoms' charges, and gives any maximum of the density on a bond between two like atoms of a non-metal or metalloid to those atoms.", "Electrons between the atoms, as in an electride, count as an atom's unless the density has a maximum there."], "structure": {"cell": {"a": 5.516, "b": 11.051, "c": 8.701}, "sites": [["Ba", "2a", 0, 0, 0], ["Ba", "2b", 0.5, 0, 0.3502], ["Ag", "2a", 0, 0, 0.6039], ["Ag", "4d", 0, 0.2007, 0.3914], ["Ag", "4e", 0.5, 0.1942, 0.9429], ["Ga", "2b", 0.5, 0, 0.7534], ["Al", "8f", 0.2503, 0.2026, 0.6651]], "relaxed_in": "r²SCAN", "starting_structure": "a calculated one, made by putting other elements into a structure from the Materials Project or the Crystallography Open Database and relaxing it with the learned potential PET-OMat"}, "values": {"mean_charges_e": {"Ba": 1.25, "Ag": -1.16, "Ga": -0.77, "Al": 1.02}, "charges_of_unlike_sites_e": {"Ag1": -1.12, "Ag2": -1.19, "Ag3": -1.16}, "mean_basin_volumes_Å3": {"Ba": 28.4, "Ag": 26.8, "Ga": 22.6, "Al": 12.9}}, "ground_state": {"method": "r²SCAN", "program": "our DFT code", "energy_above_hull_meV_per_atom": 0, "magnetic_order": "none"}, "run_times": {"this_property": ["Our DFT code, r²SCAN single point with Bader charges (12 atoms, 336 k-points): 24 s on 16 vCPUs (AMD EPYC)."]}}